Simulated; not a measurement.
{"formula": "Na2Cu2TiTe4", "space_group": "C2/m", "property": "plasma frequency and Fermi velocity", "method": {"name": "r²SCAN+rVV10", "program": "The DFT code and BoltzTraP2 26.3.1", "known_error": "In our tests on 28 metals, its plasma frequencies missed the measured ones by 13% in the median and were mostly too high, most of all in the magnets Fe and FeSn, at 1.7 and 2.6 times the measured."}, "notes": ["BoltzTraP2 interpolated the bands from 368 irreducible k-points. The sums over the Fermi surface are at 300 K, without spin–orbit coupling. The plasma frequency is Drude's, unscreened. All electrons are taken to have one mean free path λ, which isn't calculated. Correlations that make electrons heavier are left out.", "These are the figures of the magnetic order that is given, and can change much with that order."], "caution": "Some of these results are doubtful; see the notes after them.", "structure": {"cell": {"a": 15.122, "b": 4.008, "c": 7.825, "beta": 113.08}, "sites": [["Na", "4i", 0.1324, 0, 0.5718], ["Cu", "4i", 0.3087, 0, 0.0114], ["Ti", "2a", 0, 0, 0], ["Te", "4i", 0.2009, 0, 0.2072], ["Te", "4i", 0.488, 0, 0.2421]], "relaxed_in": "r²SCAN+rVV10", "starting_structure": "a calculated one from the Alexandria database"}, "values": {"plasma_frequency_eV": 0.92, "rms_fermi_velocity_1e5_m_per_s": 2.53, "resistivity_times_mean_free_path_1e-16_ohm_m2": 157, "lowest_plasma_frequency_eV": 0.54, "highest_plasma_frequency_eV": 1.21, "resistivity_times_mean_free_path_along_best_axis_1e-16_ohm_m2": 99.4, "resistivity_times_mean_free_path_along_worst_axis_1e-16_ohm_m2": 367}, "ground_state": {"method": "r²SCAN+rVV10", "program": "dft", "energy_above_hull_meV_per_atom": 23, "magnetic_order": "antiferromagnetic", "kind_of_order_is_decided_in_this_method": false}, "notes_on_the_results": {"notes": ["The plasma frequency is 1.21 eV along b, 0.89 at 12° from a and 0.54 at 12° from the normal to the ab plane, with a root mean square of 0.92. On their own k-mesh, these sums have 0.12 states per eV and atom at the Fermi level.", "The resistivity times λ is 99.4 × 10⁻¹⁶ Ω m² along b, 157 at 16° from a and 367 at 16° from the normal to the ab plane, with a harmonic mean of 157.", "In this method it has few carriers, whose number rests on a slight overlap of the bands, so these figures are only rough.", "The remaining notes are on the crystal's structure and ground state.", "The magnetic order is undecided, since the lowest states are too close to rank with confidence. DFT often gives a metal weak moments that the real one lacks, so this one's may not be real.", "The ground state's bands, in r²SCAN+rVV10, touch or overlap only slightly, and that functional can close a real gap."]}, "run_times": {"this_property": ["r²SCAN+rVV10 single point with band energies, 5 runs (18 atoms, 216 k-points, spin-polarised): from 93 s (bands at 55 k-points) to 4.0 min (bands at 368 k-points) on 16 vCPUs (Intel Xeon), summing to 13 min.", "BoltzTraP2, band interpolation and Boltzmann transport, 3 runs (18 atoms, 16 bands): from 2 s (55 irreducible k-points) to 3 s (368 irreducible k-points) on 4 vCPUs (Intel Xeon), summing to 7 s.", "Together these used 3.6 vCPU-hours."]}}